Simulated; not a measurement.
{"fragment": "H", "formula": "H", "covered_by": "Ir*, 16 in the cell, or 15.6 a nm²", "face": "IrAl(110)", "about": "Part of a network of reactions for the thermal atomic layer deposition of IrAl on itself. The slab was cut from the crystal at rev-vdW-DF2's lattice (a = 3.006 Å), and is 6.5 Å thick, with its lowest 50% of atoms held and Al and Ir outermost. In rev-vdW-DF2 it had the lowest surface energy, by only 1 to 3%, of 8 endings of 5 low-index faces that aren't polar, each in its smallest cell, at chemical potentials midway between those of the film's equilibria with its two neighbouring solids. In rev-vdW-DF2's tests of this slab with Cl, CO and an adatom, a finer k-mesh than the energies' moved an energy of adsorption by up to 0.04 eV (2.2%), a wider cell (where the site was the same) by 0.02 eV (1.0%), and more held layers by 0.08 eV (4.1%), where the percentages are of those energies' mean size.", "method": "Plane-wave PAW DFT in our DFT code. rev-vdW-DF2 made the structures and vibrations, from starts that learned potentials proposed, and r²SCAN+rVV10, optB88-vdW and RPBE are single points on those structures. optB88-vdW is close kin to rev-vdW-DF2, so their agreement shows little. RPBE has no dispersion, so it binds large fragments too weakly, to the slab and to each other. A star marks what is adsorbed. Energies are electronic, with no zero-point energy unless they say so. PET-MAD ran with D3 dispersion. The slab is Al32Ir32, with its lowest 32 atoms held, in a cell of 1.02 nm² by 22.5 Å, with a dipole correction. Its k-mesh is 2×2 shifted for structures and 3×3 for energies, which are extrapolated from a Gaussian smearing of 0.2 eV. Each energy had a search for lower electronic states. rev-vdW-DF2's also tested for a magnet, and the other methods have spin only where it found one. In a bond or a structure the slab's atoms are marked (s) and the layer's (l), and z is from the slab's highest atom under the layer alone. Atoms count as bonded within 1.22 times the sum of their covalent radii plus 0.1 Å, and hollows of different stacking aren't told apart. Wavenumbers are with the slab held still, so by the reduced mass the stretch of a bond to one of its atoms is too low, by up to about half where that atom is much the lighter. The layer is held still too, so the stretch of a heavy atom's bond to one of its light atoms can be several times too low. The layer serves as the surface. Its atoms stay near their places in the lowest arrangement found in which all touch the slab, and none of the slab's moves by over about 1.8 Å. Each energy is taken against that layer alone. Whatever the equation names is added to the whole layer. Whether such a layer would form, or last at a process's temperature, isn't tested here.", "the_layer_alone_in_rev-vdW-DF2": {"copies_by_their_bonds": {"Ir to 1 Al and 2 Ir": 4, "Ir to 2 Al and 2 Ir": 4, "Ir to 2 Al and 1 Ir": 4, "Ir to 1 Al and 1 Ir": 4}, "contacts_of_bonding_length_between_copies": {"Ir–Ir": 44}}, "known_errors": ["Against 9 binding energies of H, O and small molecules on Ru, Rh and Ir, derived from measurements, the mean absolute error was 0.33 eV (29% of the mean size) in rev-vdW-DF2, 0.49 (43%) in r²SCAN+rVV10, 0.33 (29%) in optB88-vdW and 0.29 (25%) in RPBE. In rev-vdW-DF2, all of them were too strong. RPBE's error is mostly that of NH₃ and two alkanes, which it binds too weakly or not at all. In rev-vdW-DF2, 7 differences between them of over 0.2 eV (0.61 on average) were 25% off, and 100% had the right sign. So rev-vdW-DF2 missed our pass mark (0.2 eV and 25%, with differences under 50% off and 85% right in sign). Trends between faces are barely tested. No measured case had a halogen, a precursor or a large ligand, or was on Mo or a compound.", "That check is of clean faces. Among spectators only two values were checked, water's binding among O on Ru and CO's barrier to burning among O on Rh (with 0.44 of a layer, against the measured 0.5), and the mean absolute error was 0.18 eV (20% of the mean size) in rev-vdW-DF2, 0.33 (37%) in r²SCAN+rVV10, 0.18 (21%) in optB88-vdW and 0.27 (30%) in RPBE. These are too few for a pass.", "A lower arrangement may exist. A fragment that is no step's reactant has seldom had such a start.", "Of 161 random states and tops on covered faces, a search twice as long from another seed found one lower by over 0.1 eV for 29 (18%), by 1.12 eV at most, and only a higher one for 25. It found one for 1 of the 2 that had none.", "In 14 random cases with no spin in the narrower cells, VASP's r²SCAN+rVV10 gave the saddles' heights over their two ends within 0.008 eV of this program's on average (1.0% of their mean size), and 0.04 eV at worst."], "search": "The learned potential PET-MAD relaxed 32 starts. Another learned potential relaxed the lowest again, with more starts. DFT relaxed 5 of the proposed structures.", "reaction": "0.5 H2(g) → H*", "its_energy_eV": {"covered": {"rev-vdW-DF2": -0.65, "r²SCAN+rVV10": -0.78, "optB88-vdW": -0.62, "RPBE": -0.53, "range": "0.25 eV, 39% of their mean size (0.16 eV without RPBE)", "signs": "agree"}, "clean": {"rev-vdW-DF2": -0.62, "r²SCAN+rVV10": -0.73, "optB88-vdW": -0.57, "RPBE": -0.52}}, "rise_from_the_clean_face_eV": {"rev-vdW-DF2": -0.03, "r²SCAN+rVV10": -0.05, "optB88-vdW": -0.05, "RPBE": -0.02, "range": "0.03 eV, of values near zero (0.02 eV without RPBE)", "signs": "too near zero to tell"}, "in_rev-vdW-DF2": {"bonded": "H to 2 Ir", "bonded_on_the_clean_face": "H to 1 Ir", "bonds_to_the_slab_Å": {"H1–Ir(l)": [1.74, 1.8]}, "bader_charge_e": -0.12, "work_function_eV": {"the_layer_alone": 5.6, "with_it": 5.57}, "wavenumbers_cm-1": "370 1035 1422", "structure_Å": "H1 0.00 0.00 3.26; Ir(l) -0.08 -1.32 2.13; Ir(l) 0.22 1.50 2.28"}, "run_times": ["a search for a fragment's layers with the learned potential PET-MAD (84 atoms): 1,103 s on 16 vCPUs (AMD EPYC).", "anneals by molecular dynamics, and relaxations with a learned potential, and not DFT (80 atoms): 140 s on one shared H100.", "relaxations with a learned potential, and not DFT, 2 runs (80 to 81 atoms): 1 to 5 s each on one shared H100.", "rev-vdW-DF2 relaxation of a slab in our DFT code, 7 runs (80 to 81 atoms): 112 to 247 s each on 16 vCPUs (AMD EPYC, Intel Xeon).", "rev-vdW-DF2 single point on a slab in our DFT code, with a search for lower electronic states, 4 runs (80 to 81 atoms): 24 to 806 s each on 16 vCPUs (AMD EPYC, Intel Xeon).", "a search for a fragment's poses with the learned potential PET-MAD (81 atoms): 92 s on 16 vCPUs (Intel Xeon).", "r²SCAN+rVV10 single point on a slab in our DFT code, with a search for lower electronic states, 2 runs (80 to 81 atoms): 182 to 212 s each on 16 vCPUs (AMD EPYC).", "optB88-vdW single point on a slab in our DFT code, with a search for lower electronic states, 2 runs (80 to 81 atoms): 48 to 51 s each on 16 vCPUs (AMD EPYC, Intel Xeon).", "RPBE single point on a slab in our DFT code, with a search for lower electronic states, 2 runs (80 to 81 atoms): 27 to 50 s each on 16 vCPUs (AMD EPYC).", "rev-vdW-DF2 force constants of an adsorbate by finite differences in our DFT code (81 atoms): 179 s on 16 vCPUs (Intel Xeon)."]}